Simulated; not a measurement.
{"material": "amorphous SiO₂", "defect": "Al in place of Si", "method": "These results are calculated by density functional theory, in the hybrid HSE06 unless a key names another functional. The film is modelled by 6 periodic cells, with no surface, which were chosen from 12 for a low energy, a wide gap and few dangling bonds. First the learned potential PET-MAD-S 1.6 quenched them from the melt at about 80 K/ps, with springs to keep hot anions from pairing. r²SCAN then aged each by keeping whichever of over 100 local disturbances lowered it, and r²SCAN+rVV10 relaxed it to zero stress. Plain r²SCAN then relaxed its atoms once more. Each site is a random Si atom of a cell. The film only relaxes about the defect, and isn't melted or annealed with it, so an impurity that was there during growth may be bonded otherwise. Our plane-wave PAW DFT code relaxed each charge at fixed volume and spin, first in r²SCAN (500 eV) from distorted starts and from the neighbouring charges' structures, and then in HSE06 (450 eV) from the best of those, at the k-point (¼, ¼, ¼), with Γ too for the band edges. Spin–orbit coupling and zero-point motion are left out. Charged cells have Kumagai and Oba's correction, and vertical levels that of Gake et al., both in our own code, with the film's dielectric constants from perturbation theory in r²SCAN, at Γ in one to three of its cells.", "known_error": "In our tests, mostly on vacancies, H and main-group guests in oxides and nitrides, a site's thermodynamic level in HSE06 moved by 0.05 eV in VASP at the same structures (root mean square), by 0.2 in a cell four times as large, and by 0.2 with 60% more starts, which moved a mean of six sites by 0.1. Most hardly moved, and a few by 1 eV or more. Those starts moved HSE06's vertical levels by 0.4 eV, and formation energies in both HSE06 and r²SCAN by 0.2, apart from two sites in Si₃N₄. Where we compared them, HSE06's gaps of such cells lay from about 1.5 eV under measured ones (SiO₂ and AlN) to about 1 over (Nb₂O₅), so whether a level near an edge is in a real film's gap isn't settled.", "check_against_measurements": "In HSE06, eleven vertical levels in amorphous oxides were 0.9 eV from measured absorption, photoemission and detrapping energies (root mean square), which misses our bar of 0.6, though an absorption also has the attraction that these leave out. The error in a change was 1.2 eV, against 2.1 for predicting none. HSE06's thermodynamic levels in two silicate glasses failed against redox potentials in melts: under 80% of pairs were in order, and changes were worse than predicting none. A melt compensates each charge and these cells don't, and the errors follow the defect's charge, by about 1 eV for each unit.", "warnings": ["Some of these results are doubtful; see the notes after them."], "definitions": "A level is the Fermi level at which two relaxed charges are equal in energy, whatever barrier lies between them. A vertical level keeps the atoms of its first charge, and has no attraction between electron and hole. Each method's edges are its own highest filled and lowest empty levels of the same cell with nothing added. They can be tail states, and they and the film's own traps can lie on the miscoordinated atoms that a fast quench leaves. U is the level at which a charge gains an electron less that at which it loses one. It is given only at sites where every carrier is on or beside the defect, and the spin on the Al changes in both steps with no bond between anions made or broken, so its mean needn't be the difference of the mean levels. A carrier counts as spread if under about half of it lies in a sphere of 15 atoms' volume. So small a cell can't hold a shallow, hydrogen-like state. A state with no unpaired electron is spin-restricted. Each method has its own state of each charge, which is the lowest that it found, except that one with a spread carrier has to be 0.7 eV lower to count, and one with a carrier trapped elsewhere 0.5 eV. Charges that weren't tried can be lower, as the film itself can trap further carriers. A bond is any contact within 0.45 Å of the covalent radii's sum that no third atom bridges at over 80°. Formation energies have the Fermi level at the method's own valence edge, and exchange atoms with fcc Al and Si. They leave out what the glass itself gained, where undoing the defect shows a gain. If the Al held all the change, its formal valence would be the charge plus 4. An atom's spin or share is that in its Voronoi cell.", "charges_tried": ["0", "−1"], "site": "5 of 6", "place_angstrom": [1.68, 5.13, 1.58], "bonds_of_the_Si_that_was_there_in_r2scan": "O at 1.60, O at 1.62, O at 1.62, O at 1.64 Å", "the_host_cells_atoms_by_number_of_bonds_in_r2scan": {"O": {"2": 72}, "Si": {"4": 36}}, "structure_before_relaxing_made_from_the_r2scan_host": {"lattice_angstrom": [[11.877, -0.06, -0.297], [-0.068, 11.385, -0.465], [-0.317, -0.476, 11.243]], "positions_angstrom": {"O1": [5.76, 6.25, 10.24], "O2": [6.48, -0.36, 7.38], "O3": [9.84, 4.15, 0.96], "O4": [4.8, 6.81, 7.69], "O5": [5.25, 3.54, -0.12], "O6": [11.4, 9.49, 7.95], "O7": [1.22, 1.02, 10.57], "O8": [0.94, 4.47, 8.99], "O9": [3.06, 2.71, 9.34], "O10": [4.76, 6.53, 3.7], "O11": [6.75, 5.13, 1.15], "O12": [8.39, 1.08, 6.36], "O13": [3.46, 5.29, 9.33], "O14": [11.2, 0.19, 5.59], "O15": [4.84, 10.05, 8.8], "O16": [8.43, 9.53, -0.23], "O17": [0.31, 7.93, 6.27], "O18": [10.52, 5.15, 7.31], "O19": [1.69, 4.62, 3.09], "O20": [1.73, 10.85, 5.32], "O21": [11.64, 9.66, 3.37], "O22": [7.74, 4.56, 10.16], "O23": [7.79, 10.16, 4.8], "O24": [3.38, 1.71, 6.04], "O25": [1.14, 8.69, 1.66], "O26": [3.09, -0.08, 7.99], "O27": [7.16, 10.96, 9.42], "O28": [11.54, 10.78, 1.01], "O29": [11.13, 3.67, 3.34], "O30": [5.88, 9.14, 3.41], "O31": [1.48, 3.14, 5.09], "O32": [8.21, 7.13, 0.59], "O33": [2.55, 6.49, 1.58], "O34": [5.38, 1.32, 9.15], "O35": [4.0, 4.14, 4.92], "O36": [0.9, 0.68, 3.74], "O37": [10.39, 8.42, 1.27], "O38": [9.08, 2.22, 2.79], "O39": [0.43, 2.06, 1.6], "O40": [10.5, 5.2, 9.89], "O41": [5.85, 4.47, 8.34], "O42": [8.43, 3.48, 5.41], "O43": [0.14, 6.98, 8.76], "O44": [8.76, 6.06, 5.4], "O45": [2.18, 11.55, 1.0], "O46": [9.72, 10.61, 9.69], "O47": [0.37, 5.49, 5.24], "O48": [2.37, 10.06, 9.78], "O49": [11.27, 2.87, 10.47], "O50": [2.61, 6.65, 6.09], "O51": [4.87, 4.12, 2.52], "O52": [2.78, 4.05, 7.15], "O53": [8.74, 4.79, 3.16], "O54": [9.83, 7.63, 7.18], "O55": [2.08, 3.88, 0.6], "O56": [8.58, 0.67, 0.89], "O57": [3.46, 8.61, 2.96], "O58": [8.94, 10.24, 7.17], "O59": [8.21, 9.15, 2.38], "O60": [2.93, 8.65, 7.65], "O61": [7.23, 0.16, 3.11], "O62": [4.5, 8.36, 5.51], "O63": [6.49, 4.88, 4.53], "O64": [12.04, 5.45, 0.88], "O65": [10.86, 0.6, 8.24], "O66": [10.53, 2.55, 6.63], "O67": [8.22, 3.13, 7.99], "O68": [8.02, 5.79, 7.86], "O69": [1.38, 7.4, 3.87], "O70": [1.12, 1.52, 7.31], "O71": [4.06, 1.26, -0.15], "O72": [6.72, 2.42, 1.75], "Si73": [2.38, 0.64, 6.76], "Si74": [1.17, 6.89, 5.38], "Si75": [8.08, 4.83, 4.62], "Si76": [5.0, 4.93, 3.92], "Si77": [8.91, 2.57, 6.63], "Si78": [0.38, 11.02, 4.43], "Si79": [2.34, -0.01, 11.17], "Si80": [4.96, 5.73, 8.9], "Si81": [11.41, 1.22, 6.86], "Si82": [0.97, 2.71, 0.21], "Si83": [2.16, 7.78, 2.51], "Si84": [0.64, 4.23, 4.26], "Si85": [2.52, 4.12, 8.73], "Si86": [3.27, 9.99, 8.44], "Si87": [7.87, 1.35, 2.16], "Si88": [11.62, 9.34, 1.76], "Si89": [11.41, 7.98, 7.39], "Si90": [5.91, 3.77, 1.33], "Si91": [10.19, 10.55, 8.15], "Si92": [8.62, 11.03, -0.79], "Si93": [7.47, 4.44, 8.57], "Si94": [5.99, -0.18, 8.91], "Si95": [4.7, 8.15, 3.91], "Si96": [9.28, 6.15, 6.92], "Si97": [3.75, 7.59, 6.74], "Si98": [-0.37, 5.43, 8.9], "Si99": [9.73, 3.69, 2.53], "Si100": [0.83, 0.6, 2.14], "Si101": [4.27, 1.99, 10.14], "Si102": [7.25, 6.03, -0.09], "Si103": [7.87, 10.96, 6.2], "Si104": [8.8, 8.56, 1.0], "Si105": [10.65, 4.21, 11.17], "Si106": [7.23, 10.04, 3.3], "Si107": [2.95, 3.27, 5.77], "Al108": [1.68, 5.13, 1.58]}}, "gap_in_hse06_ev": 7.45, "gap_in_r2scan_ev": 6.3, "levels": [{"charges": "0/−1", "above_valence_edge_in_hse06_ev": 1.78, "below_conduction_edge_in_hse06_ev": 5.67, "above_valence_edge_in_r2scan_ev": 1.12, "notes_on_hse06": ["Here the spin changes on the atoms beside the Al, and hardly on the Al itself."]}], "vertical_levels": [{"from_charge": "0", "to_charge": "−1", "above_valence_edge_in_hse06_ev": 3.48, "below_conduction_edge_in_hse06_ev": 3.97}, {"from_charge": "−1", "to_charge": "0", "above_valence_edge_in_hse06_ev": 0.68, "below_conduction_edge_in_hse06_ev": 6.77}], "states_in_hse06": [{"charge": "0", "unpaired_electrons": 1, "carriers": "on or beside the defect", "lowest_of_the_charges_tried_at_fermi_levels": "below 1.78 eV", "formation_energy_in_r2scan_ev": 2.48, "bonds_of_the_added_Al": "O at 1.70, O at 1.72, O at 1.72, O at 1.80 Å", "atoms_with_most_spin": [{"atom": "O64", "spin": 0.56, "from_the_added_atom_angstrom": 1.8, "bonds": "Si at 1.66, Al at 1.80 Å"}, {"atom": "O19", "spin": 0.34, "from_the_added_atom_angstrom": 1.7, "bonds": "Si at 1.60, Al at 1.72 Å"}], "other_minima": [{"uncorrected_energy_over_this_in_hse06_ev": 0.23, "unpaired_electrons": 1}], "unpaired_electrons_tried_in_either_method": [1], "starts": {"HSE06": 3, "r²SCAN": 9}, "largest_force_ev_per_angstrom": 0.027, "relaxed_positions_of_atoms_that_moved_over_0.15_angstrom": {"O19": [1.4, 4.63, 2.95], "O29": [11.02, 3.63, 3.5], "O33": [2.76, 6.63, 1.6], "O55": [2.16, 3.72, 0.44], "O57": [3.45, 8.71, 3.09], "Al108": [1.98, 5.13, 1.41]}}, {"charge": "−1", "unpaired_electrons": 0, "lowest_of_the_charges_tried_at_fermi_levels": "above 1.78 eV", "formation_energy_in_r2scan_ev": 3.61, "correction_included_in_hse06_ev": 0.44, "bonds_of_the_added_Al": "O at 1.71, O at 1.73, O at 1.73, O at 1.76 Å", "unpaired_electrons_tried_in_either_method": [0], "starts": {"HSE06": 1, "r²SCAN": 7}, "largest_force_ev_per_angstrom": 0.026, "relaxed_positions_of_atoms_that_moved_over_0.15_angstrom": {"O33": [2.69, 6.64, 1.57], "O55": [2.15, 3.74, 0.49], "Al108": [1.83, 5.14, 1.5]}}], "notes_on_the_results": {"warnings": ["HSE06 often shares a hole between two O in silica, as at five of our six sites of Al there, where spin resonance finds it on one."]}}